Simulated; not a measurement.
{"material": "amorphous Ge₃₁Se₆₉", "family": "infrared chalcogenide glasses", "design": {"base": "Se", "second": "Ge", "second_percent": 31, "third": null, "third_percent": 0, "fourth": null, "fourth_percent": 0}, "nominal_atomic_percent": {"Ge": 31.0, "Se": 69.0}, "method": "One cell of this glass, which learned potentials quenched from the melt and DFT then relaxed. One cell's values scatter about the glass's. The melts were cooled under a load, which was chosen to bring six trial glasses near their measured densities. So fast a quench leaves more disorder than a real glass has, and the composition may really crystallise or unmix. VASP then calculated the cells in r²SCAN+rVV10 at one k-point, without spin. A cell counts as relaxed if no force is over 0.15 eV/Å. A learned potential proposes how the ions follow a strain or a field, and directions in which it slides are pinned. That can leave one cell's modulus a fifth too high. The moduli are Voigt's averages, an upper bound. Neighbours are counted within 0.4 Å of the sum of their covalent radii but not across four-membered rings, and their means are over the atoms. The mean bond length averages each kind of bond's median. The formation energy is from the elements' crystals and molecules, whose runs had their own cutoff and k-meshes, with no correction. The electrons' responses are plain r²SCAN's. The spectrum is of independent electrons on a finer mesh, with the empty bands raised by HSE06's shift. Tauc's line is fitted where α is 100,000 to 400,000 per cm. The index is at 1550 nm, from that spectrum alone. The index leaves out the defects' absorption, below the Tauc gap or under 0.25 eV in r²SCAN. A nearly gapless cell's index can be a fifth from the others'.", "check_against_measurements": {"summary": "Against measurements on chalcogenide films and glasses, this method's mean error, and its root-mean-square error in a change, were: density 3% low and 4% (32 cases, and 1 with no value); Young's modulus 14% low and 20% (32 cases); index 7% high and 11% (18 cases); dielectric constant κ 4% high and 24% (8 cases, and 2 with no value); Tauc gap 22% low and 29% (27 cases). Over amorphous materials of all sorts, they were 1% high and 2% for 50 bond lengths, and 1% high and 13% for 53 coordination numbers. Between like materials the Tauc gap did no better than predicting no change. There were too few cases to judge dielectric constant κ. No formation energy or thermal conductivity was compared.", "properties": {"density": {"bar": "met", "least_change_taken_as_resolved": "10%"}, "Young's modulus": {"bar": "missed, with an error in a change of 20%, against a bar of 13% and 44% for predicting no change", "least_change_taken_as_resolved": "22%"}, "refractive index": {"bar": "missed, with an error in a change of 11%, against a bar of 3.5% and 22% for predicting no change", "least_change_taken_as_resolved": "13%"}, "mean bond length": {"bar": "missed, with an error in a change of 2.7% among films, against a bar of 2% and 22% for predicting no change", "least_change_taken_as_resolved": "4%"}, "mean coordination number": {"bar": "missed, with an error in a change of 13% (15% among films), against a bar of 10% and 69% for predicting no change", "least_change_taken_as_resolved": "17%"}}, "failed": {"Tauc gap, between like materials": "an error in a change of 29%, against a bar of 9% and 24% for predicting no change"}}, "atoms_in_the_cell": {"Ge": 31, "Se": 69}, "density_g_per_cm3": 4.089, "youngs_modulus_gpa": 12.579, "mean_coordination": 2.64, "mean_bond_length_angstrom": 2.381, "formation_energy_ev_per_atom": -0.179, "bulk_modulus_gpa": 9.338, "shear_modulus_gpa": 4.931, "failures": [], "structure_from_the_learned_potential": {"cubic_cell_side_angstrom": 14.553, "positions_angstrom": {"Ge": [[2.067, 0.09, 5.817], [0.714, 6.229, 3.926], [4.983, 5.526, 11.612], [13.491, 0.197, 14.407], [13.635, 8.813, 13.329], [2.56, 12.84, 10.322], [11.871, 8.479, 7.63], [9.048, 6.427, 7.211], [10.074, 10.676, 5.556], [7.648, 12.369, 3.328], [5.303, 11.031, 8.767], [1.966, 0.707, 2.203], [14.057, 2.313, 11.886], [4.593, 13.051, 3.207], [3.277, 4.216, 3.022], [7.78, 0.602, 12.345], [8.691, 6.836, 13.506], [2.708, 4.009, 5.489], [10.138, 1.654, 5.849], [0.577, 4.445, 10.214], [13.64, 9.224, 4.659], [8.739, 12.43, 14.359], [9.947, 4.982, 1.036], [11.365, 8.102, 11.451], [7.192, 9.468, 7.07], [5.74, 12.133, 12.112], [12.392, 11.939, 14.222], [2.908, 5.73, 8.759], [5.426, 4.754, 0.173], [7.642, 3.724, 7.25], [10.79, 3.05, 3.288]], "Se": [[9.324, 7.289, 1.181], [11.912, 10.734, 4.029], [9.535, 4.472, 8.473], [10.74, 10.572, 7.834], [6.856, 4.321, 10.769], [13.534, 2.803, 9.603], [6.543, 14.409, 2.849], [13.121, 9.971, 0.762], [3.925, 5.747, 6.609], [5.676, 1.531, 12.99], [6.229, 6.772, 13.479], [9.018, 12.794, 5.263], [4.14, 13.045, 8.606], [1.101, 0.074, 9.696], [10.414, 11.646, 12.871], [11.77, 6.917, 9.443], [2.225, 7.971, 4.715], [1.406, 5.166, 1.914], [0.139, 4.532, 12.525], [3.637, 13.241, 12.437], [9.019, 8.453, 11.849], [3.89, 2.088, 2.176], [12.143, 1.601, 13.056], [10.981, 7.068, 5.977], [3.537, 4.606, 13.301], [7.749, 1.833, 5.804], [8.716, 1.009, 8.877], [4.807, 9.342, 7.155], [14.092, 8.93, 6.973], [2.192, 10.257, 12.73], [2.935, 13.203, 1.488], [14.205, 12.957, 13.052], [2.784, 3.612, 9.785], [7.405, 5.569, 5.756], [11.219, 3.734, 5.509], [13.175, 7.192, 3.469], [1.497, 1.091, 12.056], [10.67, 0.704, 3.722], [0.476, 1.775, 0.702], [9.273, 1.907, 10.977], [6.537, 11.512, 14.243], [7.398, 13.315, 10.924], [3.472, 1.979, 6.411], [5.979, 3.149, 8.927], [7.409, 11.663, 7.933], [8.071, 7.974, 8.684], [3.688, 12.952, 5.37], [0.57, 0.642, 4.075], [9.31, 11.475, 1.881], [1.183, 9.846, 3.731], [12.288, 6.875, 13.229], [4.131, 7.204, 10.205], [6.726, 2.757, 0.179], [9.613, 4.683, 13.23], [1.336, 8.13, 13.061], [0.64, 6.424, 8.959], [1.7, 10.61, 10.407], [10.772, 0.452, 7.818], [12.1, 4.182, 1.652], [0.405, 4.5, 5.538], [8.279, 9.164, 4.976], [12.192, 13.548, 1.41], [0.56, 13.726, 7.332], [12.835, 9.966, 11.373], [5.194, 5.541, 2.399], [8.628, 3.776, 2.562], [8.911, 0.249, 14.408], [5.737, 10.959, 3.373], [5.515, 10.099, 10.936]]}}, "structure_relaxed_by_dft": {"cubic_cell_side_angstrom": 14.623, "positions_angstrom": {"Ge": [[2.127, 0.08, 5.832], [0.734, 6.204, 3.98], [5.041, 5.542, 11.635], [13.497, 0.266, 14.452], [13.741, 8.889, 13.329], [2.597, 13.037, 10.373], [11.905, 8.514, 7.68], [9.071, 6.498, 7.276], [10.111, 10.673, 5.577], [7.719, 12.445, 3.363], [5.323, 11.162, 8.83], [1.938, 0.676, 2.213], [14.088, 2.45, 11.977], [4.649, 13.159, 3.219], [3.316, 4.182, 3.003], [7.798, 0.561, 12.426], [8.723, 6.786, 13.576], [2.764, 3.971, 5.464], [10.223, 1.669, 5.957], [0.582, 4.52, 10.227], [13.673, 9.198, 4.716], [8.76, 12.454, 14.422], [10.001, 4.932, 1.087], [11.398, 8.113, 11.508], [7.197, 9.562, 7.086], [5.76, 12.212, 12.179], [12.449, 12.041, 14.194], [2.98, 5.699, 8.746], [5.434, 4.754, 0.136], [7.669, 3.775, 7.332], [10.912, 3.022, 3.369]], "Se": [[9.278, 7.217, 1.212], [11.921, 10.661, 4.02], [9.554, 4.54, 8.545], [10.73, 10.585, 7.872], [6.839, 4.156, 10.92], [13.543, 2.913, 9.682], [6.627, 14.497, 2.883], [13.444, 10.168, 0.659], [3.958, 5.726, 6.568], [5.674, 1.412, 13.155], [6.254, 6.785, 13.531], [9.119, 12.819, 5.295], [4.255, 13.233, 8.711], [1.145, 0.183, 9.727], [10.42, 11.541, 12.986], [11.837, 6.935, 9.488], [2.18, 7.952, 4.856], [1.462, 5.218, 1.931], [0.15, 4.684, 12.538], [3.685, 13.376, 12.492], [9.027, 8.339, 11.847], [3.869, 2.054, 2.113], [12.17, 1.784, 13.18], [11.009, 7.097, 6.029], [3.554, 4.656, 13.315], [7.837, 1.887, 5.871], [8.735, 0.975, 8.952], [4.805, 9.445, 7.236], [14.113, 9.048, 7.044], [2.162, 10.387, 12.692], [2.983, 13.276, 1.493], [14.149, 13.19, 12.946], [2.777, 3.613, 9.825], [7.432, 5.621, 5.826], [11.331, 3.737, 5.586], [13.229, 7.124, 3.58], [1.4, 1.158, 12.189], [10.768, 0.675, 3.842], [0.424, 1.783, 0.77], [9.228, 1.952, 11.042], [6.537, 11.581, 14.317], [7.488, 13.322, 11.015], [3.56, 1.965, 6.397], [5.969, 3.172, 8.976], [7.427, 11.76, 7.946], [8.078, 8.071, 8.717], [3.747, 13.027, 5.375], [0.586, 0.58, 4.119], [9.346, 11.534, 1.89], [1.155, 9.804, 3.793], [12.3, 6.998, 13.365], [4.314, 7.17, 10.096], [6.722, 2.749, 0.184], [9.694, 4.649, 13.333], [1.352, 8.218, 12.893], [0.725, 6.46, 8.903], [1.665, 10.834, 10.371], [10.81, 0.43, 7.921], [12.174, 4.181, 1.703], [0.453, 4.413, 5.529], [8.28, 9.207, 4.985], [12.19, 13.63, 1.337], [0.652, 13.837, 7.392], [12.844, 10.007, 11.386], [5.26, 5.474, 2.39], [8.732, 3.702, 2.637], [8.996, 0.2, 14.453], [5.786, 11.062, 3.429], [5.486, 10.188, 10.987]]}}, "run_times": ["melt and quench on a learned NEP in LAMMPS, and an anneal on PET-MAD-S 1.6, 6 runs (100 atoms): 1,072 to 1,331 s each on 4 vCPUs (AMD EPYC).", "r²SCAN+rVV10 relaxation in VASP, 6 runs (100 atoms): 404 to 2,516 s each on 16 vCPUs (AMD EPYC, Intel Xeon).", "r²SCAN response to a field in VASP, 4 runs (100 atoms): 1,483 to 2,771 s each on 16 vCPUs (AMD EPYC, Intel Xeon).", "r²SCAN+rVV10 force constants in VASP, 4 runs (100 atoms): 458 to 1,338 s each on 16 vCPUs (AMD EPYC, Intel Xeon).", "r²SCAN+rVV10 elastic constants in VASP, 6 runs (100 atoms): 740 to 1,268 s each on 16 vCPUs (AMD EPYC, Intel Xeon).", "HSE06 levels in VASP, 4 runs (100 atoms): 149 to 233 s each on 16 vCPUs (AMD EPYC).", "r²SCAN optical spectrum in VASP, 4 runs (100 atoms): 504 to 876 s each on 16 vCPUs (AMD EPYC, Intel Xeon)."]}